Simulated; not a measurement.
{"formula": "Ta2FeSi2", "space_group": "C2/m", "property": "magnetic ground state among collinear orders", "method": {"name": "r²SCAN", "program": "dft", "known_error": "On metals of V to Ni other than oxides and halides in our tests, it told rightly whether a magnet has a net moment or is an antiferromagnet in 82 of 96, made strong magnets' net moments 14% too large on average, and gave moments to 13 of 22 that have no magnetic order. Its competing phases and elements may have used any of our builds. Put on one zero, their energies agreed within 0.13 meV per atom in nine of ten, but about one magnetic run in fifty ended in another state."}, "notes": ["The moments are spins alone, and a site's is that within a sphere whose radius is about 0.4 of its atom's shortest bond.", "A label such as Ta1 counts that element's sites, in the structure's order.", "The values with spin–orbit coupling rest on a further run, with no atom moved and the spins started along c. All the others leave it out.", "r²SCAN puts the magnetic metals Cr, Fe and Co too low in energy beside many of their compounds, so one that has been made can seem unstable, most of all where that element is among its competing phases.", "Plain r²SCAN's moments in the antiferromagnetic metals that we tested were about right where the measured ones are large, but 1 to 2 μB too high where those are about 2 μB or less. Plain r²SCAN also gives moments, small or large, to many metals that have no magnetic order."], "caution": "Some of these results are doubtful; see the notes after them.", "structure": {"cell": {"a": 9.536, "b": 3.73, "c": 9.004, "beta": 118.88}, "sites": [["Ta", "4i", 0.0084, 0, 0.1768], ["Ta", "4i", 0.1899, 0, 0.6003], ["Fe", "4i", 0.2788, 0, 0.1259], ["Si", "4i", 0.3565, 0, 0.9273], ["Si", "4i", 0.4848, 0, 0.6225]], "relaxed_in": "r²SCAN", "starting_structure": "a calculated one from the Alexandria database"}, "values": {"magnetic_order": "antiferromagnetic", "kind_of_order_is_decided_in_this_method": true, "net_moment_μB_per_formula_unit": 0.0, "site_moments_μB": {"Ta1": [0.05, -0.05], "Ta2": [0.03, -0.03], "Fe": [0.77, -0.77]}, "with_spin_orbit": {"sizes_of_spin_moments_μB": {"Fe": 0.76}}, "without_it_on_the_same_k_points": {"sizes_of_spin_moments_μB": {"Fe": 0.76}}, "list_of_orders": [{"order": "the ground state's order (spins opposed in all of the Fe–Fe pairs at 2.77 Å, none at 4.66 Å, all at 5.95 Å and none at 5.98 Å)", "energy_meV_per_magnetic_atom": -6.6}, {"order": "spins opposed in all of the Fe–Fe pairs at 2.77 Å, none at 4.66 Å, all at 5.95 Å and all at 5.98 Å (0.5 μB on Fe)", "energy_meV_per_magnetic_atom": -0.9}, {"order": "no moments", "energy_meV_per_magnetic_atom": 0}]}, "ground_state": {"method": "r²SCAN", "program": "dft", "energy_above_hull_meV_per_atom": 56}, "notes_on_the_results": {"notes": ["By their coarse meshes of k-points, the list's energies can be several meV off.", "Spins are opposed in all of the Fe–Fe pairs at 2.78 Å and in none at 3.73 Å. The spins form alternating (1 0 −2) layers, 2.3 Å apart. DFT often gives a metal weak moments that the real one lacks, so this one's may not be real.", "This is the lowest state found from 19 collinear starts. The list's distances and energies, per Fe, are from rougher runs with fewer k-points, on the structure relaxed from parallel spins. With the two compared states relaxed and with the full k-points, this state lies 8.7 meV per Fe below the state without moments."]}}